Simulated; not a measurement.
{"formula": "La7AsBr12", "space_group": "R-3", "property": "Bader charges", "method": {"name": "r²SCAN+rVV10, with Bader's analysis of the density", "program": "our DFT code", "known_error": "In our tests on over 100 crystals, our DFT code's and VASP's mean charges of an element differed by 0.01 e in the median, and by about 0.3 e at most, in perchlorates, where our DFT code's match a calculation with all the electrons."}, "notes": ["Sites are numbered by element in the order of the structure's list, and are given only where an element's atoms differ by 0.05 e or more.", "A Bader charge is not an oxidation state: in a salt it's usually smaller, and in an alloy it also counts how the atoms share the space.", "Our own script averages the atoms' charges, and gives any maximum of the density on a bond between two like atoms of a non-metal or metalloid to those atoms.", "Electrons between the atoms, as in an electride, count as an atom's unless the density has a maximum there."], "values": {"mean_charges_e": {"La": 1.61, "As": -2.19, "Br": -0.76}, "charges_of_unlike_sites_e": {"La1": 1.75, "La2": 1.59}, "mean_basin_volumes_Å3": {"La": 24.1, "As": 33.5, "Br": 40.0}}, "structure": {"cell": {"a": 15.298, "c": 10.243}, "sites": [["La", "3a", 0, 0, 0], ["La", "18f", 0.0488, 0.1719, 0.3408], ["As", "3b", 0, 0, 0.5], ["Br", "18f", 0.0221, 0.5899, 0.1684], ["Br", "18f", 0.0521, 0.1857, 0.8425]], "relaxed_in": "r²SCAN+rVV10", "starting_structure": "a calculated one from the Alexandria database"}, "ground_state": {"method": "r²SCAN+rVV10", "program": "our DFT code", "energy_above_hull_meV_per_atom": 38, "magnetic_order": "none"}, "run_times": {"this_property": ["Our DFT code, r²SCAN+rVV10 single point with Bader charges (20 atoms, 162 k-points): 49 s on 16 vCPUs (Intel Xeon)."]}}